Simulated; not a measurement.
{"step": "Ir(EtCp)(CO)2* → Ir(CO)2* + (EtCp)*", "covered_by": "NH*, 9 in the cell, or 5.6 a nm²", "abbreviations": {"EtCp": "ethylcyclopentadienyl, C7H9"}, "face": "Ir(111)", "about": "Part of a network of reactions for the thermal atomic layer deposition of Ir on itself. The slab was cut from the crystal at rev-vdW-DF2's lattice (a = 3.859 Å), and is 11.1 Å thick, with its lowest 67% of atoms held. In rev-vdW-DF2's tests of this slab with Cl, CO and an adatom, a finer k-mesh than the energies' moved an energy of adsorption by up to 0.02 eV (1.0%), a wider cell (where the site was the same) by 0.05 eV (2.3%), and more held layers by 0.06 eV (2.9%), where the percentages are of those energies' mean size.", "method": "Plane-wave PAW DFT in our DFT code. rev-vdW-DF2 made the structures and vibrations, from starts that learned potentials proposed, and r²SCAN+rVV10, optB88-vdW and RPBE are single points on those structures. optB88-vdW is close kin to rev-vdW-DF2, so their agreement shows little. RPBE has no dispersion, so it binds large fragments too weakly, to the slab and to each other. A star marks what is adsorbed. Energies are electronic, with no zero-point energy unless they say so. PET-MAD ran with D3 dispersion. The slab is Ir150, with its lowest 100 atoms held, in a cell of 1.61 nm² by 30 Å, with a dipole correction. Its k-mesh is 2×2 shifted for structures and 3×3 shifted for energies, which are extrapolated from a Gaussian smearing of 0.2 eV. Each energy had a search for lower electronic states. rev-vdW-DF2's also tested for a magnet, and the other methods have spin only where it found one. In a bond or a structure the slab's atoms are marked (s) and the layer's (l), and z is from the slab's highest atom under the layer alone. Atoms count as bonded within 1.22 times the sum of their covalent radii plus 0.1 Å, and hollows of different stacking aren't told apart. Wavenumbers are with the slab held still, so by the reduced mass the stretch of a bond to one of its atoms is too low, by up to about half where that atom is much the lighter. The layer is held still too, so the stretch of a heavy atom's bond to one of its light atoms can be several times too low. The layer's copies are spectators, and whatever the equation names is added to them. Every structure has that same count, which stay whole on the slab but are arranged anew, and its energy is taken against the layer alone, as its own search arranged it, which needn't be the lowest way. What is added can squeeze the spectators into the rest of a small cell, which can cost more than on a wide face at this coverage. Only a metal atom that is added, bare or in a complex, may bond to spectators, and not if one of its ligands is their like. Any other bond to one counts as another species, and so as another step. Whether such a layer would form, or last at a process's temperature, isn't tested here. Each reactant and product is at its lowest found, in a cell of its own with the whole layer. But Ir(EtCp)(CO)2* was sought by landing the free molecule, so a lower form may lie behind a barrier. A path may pass through such a form, and the values still count from the given one.", "the_layer_alone_in_rev-vdW-DF2": {"copies_by_their_bonds": {"N to 3 Ir": 9}}, "search": "The learned potential PET-MAD began 32 scans, tried tops in 80 further arrangements of the spectators, and refined the lowest. DFT tried 3 of its lowest paths, and a lower one may exist. Moves between sites, of the spectators too, are taken to be faster than the step.", "known_errors": ["Against 15 barriers of small molecules on Ru, Rh, Ir and NiAl, derived from measurements (three are those of functionals that match molecular beams, one of them RPBE), the mean absolute error was 0.41 eV (46% of the mean size) in rev-vdW-DF2, 0.50 (55%) in r²SCAN+rVV10, 0.35 (39%) in optB88-vdW and 0.16 (18%) in RPBE. On average rev-vdW-DF2 put the 7 from the gas 0.56 eV (77%) too low, the 5 splittings on the surface 0.29 eV (31%) too low and the 3 recombinations 0.28 eV (22%) too high. In rev-vdW-DF2, 29 differences between them of over 0.2 eV (0.87 on average) were 58% off, and 86% had the right sign. So rev-vdW-DF2 missed our pass mark (0.2 eV and 25%, with differences under 50% off and 85% right in sign). RPBE met it. Trends between faces are barely tested. No measured case had a halogen, a precursor or a large ligand, or was on Mo or a silicide.", "In all 26 whole reactions that were checked against tabulated enthalpies (of metal halides, carbonyls and RuO₄), all four methods put the way from the gaseous precursor to the film too far uphill, by a mean 1.6 to 1.9 eV a molecule (47% to 57% of the mean size). Their spread doesn't show this error, and how it's shared among the steps is unknown.", "That check is of clean faces. Among spectators only two values were checked, water's binding among O on Ru and CO's barrier to burning among O on Rh (with 0.44 of a layer, against the measured 0.5), and the mean absolute error was 0.18 eV (20% of the mean size) in rev-vdW-DF2, 0.33 (37%) in r²SCAN+rVV10, 0.18 (21%) in optB88-vdW and 0.27 (30%) in RPBE. These are too few for a pass.", "A lower arrangement may exist. A fragment that is no step's reactant has seldom had such a start.", "Of 161 random states and tops on covered faces, a search twice as long from another seed found one lower by over 0.1 eV for 29 (18%), by 1.12 eV at most, and only a higher one for 25. It found one for 1 of the 2 that had none.", "In 14 random cases with no spin in the narrower cells, VASP's r²SCAN+rVV10 gave the saddles' heights over their two ends within 0.008 eV of this program's on average (1.0% of their mean size), and 0.04 eV at worst."], "outcome": "On the lowest proposed path DFT found no saddle, and its products relaxed straight back to the reactants. The path may rise further, so the barrier is a lower bound for it. The top is no stationary point: DFT relaxed it with its reacting coordinates held where PET-MAD's path was highest, and with springs on any other bond within the adsorbate that was about to part.", "top_above_the_reactants_eV": {"covered": {"r²SCAN+rVV10": 0.9, "optB88-vdW": 0.72, "RPBE": 0.61}, "clean": {"rev-vdW-DF2": 0.39, "r²SCAN+rVV10": 0.41, "optB88-vdW": 0.43, "RPBE": 0.29}}, "top_above_the_free_molecule_eV": {"covered": {"rev-vdW-DF2": -1.88, "r²SCAN+rVV10": -2.4, "optB88-vdW": -1.91, "RPBE": 0.7, "range": "3.10 eV, 180% of their mean size (0.52 eV without RPBE)", "signs": "differ, but only by RPBE's"}, "clean": {"rev-vdW-DF2": -3.24, "r²SCAN+rVV10": -3.81, "optB88-vdW": -3.14, "RPBE": -0.79}}, "entrance": "PET-MAD pressed the molecule through the layer onto the slab and lifted it off in several ways, and DFT relaxed only the highest point of the lowest one or two, with the height of its centre held and springs that keep its bonds from stretching far, which can raise it. A point whose layer then moved by over 0.8 Å is passed over, so the easiest way in may be lower. It lay 2.0 Å from the slab, and at -0.48 eV against the free molecule in rev-vdW-DF2. So no clear barrier over the gas was seen, but the potential may hide one further in. The layer moved by up to 0.8 Å in that relaxation, so a point further in may lie higher.", "rates": {"about": "By transition-state theory, at kT/h over the highest in free energy of the top and the two sides, with no tunnelling, diffusion or count of equivalent paths. Where two fragments meet, a constant is per site, and is to be multiplied by both coverages. The adsorbate's atoms vibrate harmonically on a rigid slab, with imaginary modes and those under 50 cm⁻¹ raised to that, which understates the entropy of what is loosely bound. They leave out the layer's own vibrations and the entropy of its arrangements. The products apart have no energy here, so no rise to them is counted.", "°C": [200, 300, 400], "forward": {"rev-vdW-DF2_zero_point_change_to_the_top_eV": -0.03, "rev-vdW-DF2_prefactor_over_the_top_at_300_°C_per_s": "1.2e+13", "log10_rate_constant_per_s": {"rev-vdW-DF2": [5.2, 6.6, 7.6], "r²SCAN+rVV10": [3.7, 5.4, 6.6], "optB88-vdW": [5.7, 7.0, 8.0], "RPBE": [6.9, 8.0, 8.8], "range": [3.2, 2.6, 2.2], "range_without_RPBE": [2.0, 1.6, 1.4]}}, "from_the_gas": {"about": "Of an ideal gas that is trapped at every collision, and then either leaves or takes this step, on 15 sites a nm². It assumes a free way to where the path begins, which may be a ready hole in the layer, so the real chance may be orders of magnitude lower.", "collisions_per_site_and_s_at_10_Pa": [4400.0, 4000.0, 3700.0], "log10_chance_per_collision_if_the_way_in_is_free": {"rev-vdW-DF2": [0.0, 0.0, 0.0], "r²SCAN+rVV10": [0.0, 0.0, 0.0], "optB88-vdW": [0.0, 0.0, 0.0], "RPBE": [-14.0, -12.6, -11.7], "range": [14.0, 12.6, 11.7], "range_without_RPBE": [0.0, 0.0, 0.0]}}}, "in_rev-vdW-DF2": {"apart": {"Ir(EtCp)(CO)2*": "Ir to 3 Ir; C to 1 Ir (×5)"}, "along_the_path": {"before": {"eV_against_the_top_on_the_structures_mesh": -0.01, "parting_Ir1–C16_Å": 2.72, "bonded": "Ir to 3 Ir; C to 1 Ir (×3)"}, "top": {"eV_against_the_top_on_the_structures_mesh": 0.0, "parting_Ir1–C16_Å": 2.64, "bonded": "Ir to 3 Ir; C to 1 Ir (×3)"}}, "at_the_top": {"bonds_to_the_slab_Å": {"Ir1–Ir(s)": [2.63, 2.68, 2.69], "C10–Ir(s)": [2.23], "C12–Ir(s)": [2.15], "C14–Ir(s)": [2.17]}, "own_bonds_Å": {"C2–C6": 1.53, "C6–C9": 1.49, "C9–C10": 1.45, "C10–C12": 1.51, "C12–C14": 1.52, "C9–C16": 1.4, "C14–C16": 1.49, "Ir1–C18": 1.86, "C18–O19": 1.17, "Ir1–C20": 1.86, "C20–O21": 1.17}, "bader_charge_e": -0.36, "bader_charges_e": {"Ir1": 0.4, "C2": 0.04, "C6": 0.06, "C9": -0.01, "C10": -0.1, "C12": -0.09, "C14": -0.08, "C16": -0.1, "C18": 0.9, "O19": -1.14, "C20": 0.88, "O21": -1.15}, "work_function_eV": {"the_layer_alone": 3.59, "with_it": 3.75}, "wavenumbers_cm-1": "26 54 67 70 79 84 93 112 116 143 153 172 182 235 314 336 408 410 422 466 478 491 507 520 552 572 587 659 748 778 857 884 889 904 925 947 967 1007 1037 1046 1131 1171 1201 1224 1240 1276 1339 1360 1431 1443 1447 1458 1886 1942 2880 2920 2943 2950 3006 3013 3017 3020 3038", "to_the_nearest_spectators_Å": ["O21–H(l) 2.24", "H8–H(l) 2.33", "H15–N(l) 2.49"], "structure_Å": "Ir1 0.00 0.00 1.99; C2 -0.03 3.29 4.87; H3 0.82 3.78 5.37; H4 0.03 2.21 5.08; H5 -0.96 3.66 5.33; C6 -0.02 3.56 3.36; H7 -0.11 4.65 3.17; H8 -0.90 3.09 2.89; C9 1.23 3.07 2.70; C10 2.12 3.94 1.97; H11 2.09 5.01 2.22; C12 3.45 3.25 1.82; H13 4.24 3.59 2.52; C14 3.05 1.79 1.96; H15 3.82 1.10 2.33; C16 1.79 1.79 2.75; H17 1.61 1.09 3.57; C18 0.33 -1.52 3.02; O19 0.51 -2.52 3.59; C20 -1.38 0.64 3.05; O21 -2.31 0.89 3.72; Ir(s) 1.47 -0.94 -0.05; Ir(s) 0.11 1.43 -0.21; Ir(s) -1.17 -0.96 -0.22; Ir(s) 1.47 3.81 -0.15; Ir(s) 4.19 3.70 -0.14; Ir(s) 2.83 1.42 -0.16; H(l) -3.88 0.63 2.14; H(l) -2.49 4.62 2.14; N(l) 5.62 -0.13 1.14"}}, "doubts": ["Some of these results are doubtful; see the notes after them."], "notes_on_the_results": {"doubts": ["Ir(EtCp)(CO)2* has a ring that lies on the surface, and holds its Ir by only one carbon, so it's well on the way to splitting.", "Ir(EtCp)(CO)2* on the clean face has a ring that lies on the slab, and holds its Ir by only one carbon, so it's well on the way to splitting."]}, "run_times": ["a search for a fragment's layers with the learned potential PET-MAD (200 atoms): 5,851 s on 16 vCPUs (AMD EPYC).", "anneals by molecular dynamics, and relaxations with a learned potential, and not DFT (168 atoms): 184 s on one shared H100.", "relaxations with a learned potential, and not DFT (168 atoms): 2 s on one shared H100.", "rev-vdW-DF2 relaxation of a slab in our DFT code, 5 runs (168 atoms): 226 to 295 s each on 16 vCPUs (AMD EPYC, Intel Xeon).", "a run of our DFT code that needed more memory, 3 runs (168 to 189 atoms): 270 to 439 s each on 16 vCPUs (AMD EPYC, Intel Xeon).", "rev-vdW-DF2 single point on a slab in our DFT code, with a search for lower electronic states, 3 runs (168 to 189 atoms): 961 to 1,170 s each on 32 vCPUs (AMD EPYC).", "a search for a fragment's poses with the learned potential PET-MAD (171 atoms): 3,372 s on 16 vCPUs (AMD EPYC).", "a search for a step's saddles with the learned potential PET-MAD, 2 runs (171 to 189 atoms): 3,447 to 4,311 s each on 16 vCPUs (AMD EPYC, Intel Xeon).", "a search for a fragment's poses among spectators with the learned potential PET-MAD (189 atoms): 2,119 s on 16 vCPUs (AMD EPYC).", "rev-vdW-DF2 search for a saddle and its ends in our DFT code, with the learned potential PET-MAD choosing the steps (189 atoms): 9,756 s on 16 vCPUs (Intel Xeon).", "r²SCAN+rVV10 single point on a slab in our DFT code, with a search for lower electronic states, 2 runs (168 to 189 atoms): 737 to 834 s each on 16 vCPUs (AMD EPYC).", "optB88-vdW single point on a slab in our DFT code, with a search for lower electronic states, 2 runs (168 to 189 atoms): 274 to 304 s each on 16 vCPUs (AMD EPYC).", "RPBE single point on a slab in our DFT code, with a search for lower electronic states, 2 runs (168 to 189 atoms): 168 to 395 s each on 16 vCPUs (AMD EPYC, Intel Xeon).", "rev-vdW-DF2 single point on a slab in our DFT code, with a search for lower electronic states (168 atoms): 190 s on 16 vCPUs (Intel Xeon).", "rev-vdW-DF2 force constants of an adsorbate by finite differences in our DFT code, 4 runs (189 atoms): 1,944 to 6,473 s each on 16 vCPUs (AMD EPYC, Intel Xeon)."]}